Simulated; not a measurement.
{"fragment": "Al(C2H5)2(hfac)", "formula": "AlC9H11O2F6", "abbreviations": {"hfac": "hexafluoroacetylacetonate, C5HO2F6"}, "face": "θ-CuAl₂(001)", "about": "Part of a network of reactions for the thermal atomic layer deposition of CuAl2 on itself. The slab was cut from the crystal at rev-vdW-DF2's lattice (a = 6.044, c = 4.870 Å), and is 7.1 Å thick, with its lowest 55% of atoms held and Al outermost. In rev-vdW-DF2 it had the lowest surface energy of 29 endings of 9 low-index faces that aren't polar, each in its smallest cell, at chemical potentials midway between those of the film's equilibria with its two neighbouring solids. In rev-vdW-DF2's tests of this slab with Cl, CO and an adatom, a finer k-mesh than the energies' moved an energy of adsorption by up to 0.07 eV (5.8%), a wider cell (where the site was the same) by 0.02 eV (1.8%), and more held layers by 0.10 eV (8.0%), where the percentages are of those energies' mean size. The film is taken to be this form of the crystal, though it may grow in another, or be amorphous.", "method": "Plane-wave PAW DFT. rev-vdW-DF2 made the structures and vibrations, from starts that learned potentials proposed, and r²SCAN+rVV10, optB88-vdW and RPBE are single points on those structures. optB88-vdW is close kin to rev-vdW-DF2, so their agreement shows little, and RPBE has no dispersion, so it binds large fragments too weakly. A star marks what is adsorbed. Each fragment is alone in its cell on a clean face, where a film that grows is crowded and rough. Energies are electronic, with no zero-point energy unless they say so. The slab is Al80Cu30, with its lowest 60 atoms held, in a cell of 1.83 nm² by 27.5 Å, with a dipole correction. Its k-mesh is 2×2 shifted for structures and 3×3 for energies, which are extrapolated from a Gaussian smearing of 0.2 eV. Each energy had a search for lower electronic states. rev-vdW-DF2's also tested for a magnet, and the other methods have spin only where it found one. Free molecules and solids were relaxed in rev-vdW-DF2 too, in cells and meshes of their own, and each method has one cutoff for them and the slab. Atoms count as bonded within 1.22 times the sum of their covalent radii plus 0.1 Å, and hollows of different stacking aren't told apart. Wavenumbers are with the slab held still, so by the reduced mass the stretch of a bond to one of its atoms is too low, by up to about half where that atom is much the lighter.", "search": "The learned potential PET-MAD relaxed 112 starts, which were made by docking it at random sites. It then tried 96 changes to the lowest. Another learned potential relaxed 144 more starts. DFT relaxed 4 of the proposed structures.", "known_errors": ["Against 9 binding energies of H, O and small molecules on Ru, Rh and Ir, derived from measurements, the mean absolute error was 0.33 eV (29% of the mean size) in rev-vdW-DF2, 0.49 (43%) in r²SCAN+rVV10, 0.33 (29%) in optB88-vdW and 0.29 (25%) in RPBE. In rev-vdW-DF2, all of them were too strong. RPBE's error is mostly that of NH₃ and two alkanes, which it binds too weakly or not at all. In rev-vdW-DF2, 7 differences between them of over 0.2 eV (0.61 on average) were 25% off, and 100% had the right sign. So rev-vdW-DF2 missed our pass mark (0.2 eV and 25%, with differences under 50% off and 85% right in sign). Trends between faces are barely tested. No measured case had a halogen, a precursor or a large ligand, or was on Mo or a compound.", "In all 26 whole reactions that were checked against tabulated enthalpies (of metal halides, carbonyls and RuO₄), all four methods put the way from the gaseous precursor to the film too far uphill, by a mean 1.6 to 1.9 eV a molecule (47% to 57% of the mean size). Their spread doesn't show this error, and how it's shared among the steps is unknown.", "A random 75 early fragments were searched again, about three times as hard and from another seed. In rev-vdW-DF2 that found a state over 0.1 eV lower (3% of a mean formation energy) in 6 of them, by at most 0.8 eV. The larger ones among them had had about 50 to 65 starts on PET-MAD, where later ones have 112."], "first_starts_that_became_something_else_on_PET-MAD": {"Al(CF2C(O)CHC(CF3)O)(C2H5)2* + F*": 25, "Al(C2H5)(hfac)* + C2H5*": 8, "Al(CF3C(O)CHC(CF)O)(C2H5)2* + 2 F*": 5, "Al(CF2C(O)CHC(CF3)O)(C2H5)* + C2H5* + F*": 2, "others": 3}, "adsorption_energy_eV": {"reaction": "Al(C2H5)2(hfac)(g) → Al(C2H5)2(hfac)*", "rev-vdW-DF2": -2.56, "r²SCAN+rVV10": -2.66, "optB88-vdW": -2.82, "RPBE": -0.54, "range": "2.28 eV, 106% of their mean size (0.26 eV without RPBE)", "signs": "agree"}, "formation_energy_eV": {"reaction": "Al(solid) + 9 CH4(g) + 2 H2O(g) + 6 HF(g) → Al(C2H5)2(hfac)* + 17.5 H2(g)", "rev-vdW-DF2": 8.16, "r²SCAN+rVV10": 9.06, "optB88-vdW": 7.36, "RPBE": 12.44, "range": "5.08 eV, 55% of their mean size (1.70 eV without RPBE)", "signs": "agree"}, "desorption": {"about": "Whole, by detailed balance with an ideal gas, assuming that every collision sticks with no barrier, on 15 sites a nm². It may react sooner. The adsorbate's atoms vibrate harmonically on a rigid slab, with imaginary modes and those under 50 cm⁻¹ raised to that, which understates the entropy of what is loosely bound.", "°C": [200, 300, 400], "rev-vdW-DF2_zero_point_change_on_adsorbing_eV": -0.04, "free_energy_of_adsorption_at_10_Pa_eV": {"rev-vdW-DF2": [-0.98, -0.65, -0.32], "r²SCAN+rVV10": [-1.08, -0.75, -0.42], "optB88-vdW": [-1.25, -0.91, -0.58]}, "log10_rate_constant_per_s": {"rev-vdW-DF2": [-6.8, -2.1, 1.2], "r²SCAN+rVV10": [-7.9, -3.0, 0.4], "optB88-vdW": [-9.6, -4.4, -0.8], "range": [2.8, 2.3, 2.0]}, "unbound_at_this_structure_or_too_weakly_bound_for_a_rate_in": ["RPBE"]}, "in_rev-vdW-DF2": {"bonded": "O to 1 Al (×2); C to 1 Al", "bonds_to_the_slab_Å": {"O16–Al(s)": [1.93], "C17–Al(s)": [2.21], "O21–Al(s)": [1.95]}, "own_bonds_Å": {"Al1–C2": 1.97, "C2–C5": 1.54, "Al1–C9": 1.99, "C9–C12": 1.54, "Al1–O16": 1.89, "O16–C17": 1.46, "C17–C18": 1.47, "C18–C20": 1.36, "Al1–O21": 1.94, "C20–O21": 1.39, "C20–C22": 1.51, "C22–F23": 1.36, "C22–F24": 1.36, "C22–F25": 1.36, "C17–C26": 1.52, "C26–F27": 1.36, "C26–F28": 1.36, "C26–F29": 1.36}, "bader_charge_e": -1.88, "bader_charges_e": {"Al1": 2.35, "C2": -0.66, "C5": 0.04, "C9": -0.67, "C12": 0.02, "O16": -1.4, "C17": 0.01, "C18": -0.04, "C20": 0.42, "O21": -1.41, "C22": 1.73, "F23": -0.65, "F24": -0.64, "F25": -0.62, "C26": 1.7, "F27": -0.65, "F28": -0.64, "F29": -0.62}, "work_function_eV": {"clean": 4.06, "with_it": 4.36}, "largest_move_of_a_slab_atom_Å": 0.49, "wavenumbers_cm-1": "39 47 49 53 55 61 79 82 91 99 103 120 135 152 161 169 188 205 213 228 235 246 282 300 319 343 353 365 405 440 465 481 501 528 548 563 569 592 608 613 631 640 685 730 763 820 850 862 911 917 929 945 972 979 997 1046 1054 1066 1080 1130 1164 1166 1183 1191 1223 1241 1291 1356 1365 1390 1402 1433 1444 1450 1463 1561 2840 2883 2894 2904 2925 2946 2974 2982 2982 2999 3087", "poses_and_their_eV_above_it_on_the_structures_mesh": [["O to 1 Al (×2); C to 1 Al", 0.0], ["O to 1 Al (×2); C to 1 Al", 0.02]], "structure_Å": "Al1 0.00 0.00 3.14; C2 0.05 0.45 5.05; H3 -0.21 1.50 5.26; H4 1.11 0.35 5.37; C5 -0.82 -0.48 5.92; H6 -0.52 -1.54 5.82; H7 -0.76 -0.23 6.99; H8 -1.89 -0.42 5.63; C9 0.20 -1.96 2.89; H10 -0.06 -2.43 1.92; H11 -0.57 -2.38 3.57; C12 1.58 -2.46 3.35; H13 2.39 -2.08 2.70; H14 1.66 -3.56 3.35; H15 1.82 -2.11 4.37; O16 -1.40 0.73 2.10; C17 -1.63 2.17 2.25; C18 -0.43 2.89 2.70; H19 -0.60 3.88 3.14; C20 0.86 2.48 2.62; O21 1.23 1.19 2.22; C22 1.96 3.24 3.34; F23 3.20 2.93 2.88; F24 1.79 4.59 3.22; F25 1.97 2.96 4.67; C26 -2.80 2.39 3.20; F27 -3.93 1.75 2.78; F28 -3.09 3.72 3.28; F29 -2.58 1.95 4.47; Al(s) -1.64 0.25 0.25; Al(s) -2.09 3.15 0.33; Al(s) 1.54 0.86 0.32"}, "run_times": ["a search for a fragment's poses with the learned potential PET-MAD (139 atoms): 2,852 s on 16 vCPUs (AMD EPYC).", "relaxations with a learned potential, and not DFT (139 atoms): 40 s on one shared H100.", "rev-vdW-DF2 relaxation of a slab, 5 runs (110 to 139 atoms): 31 to 555 s each on 16 vCPUs (AMD EPYC).", "rev-vdW-DF2 single point on a slab, with a search for lower electronic states, 3 runs (110 to 139 atoms): 26 to 374 s each on 16 vCPUs (AMD EPYC).", "r²SCAN+rVV10 single point on a slab, with a search for lower electronic states, 2 runs (110 to 139 atoms): 165 to 354 s each on 16 vCPUs (AMD EPYC).", "optB88-vdW single point on a slab, with a search for lower electronic states, 2 runs (110 to 139 atoms): 61 to 149 s each on 16 vCPUs (AMD EPYC).", "RPBE single point on a slab, with a search for lower electronic states, 2 runs (110 to 139 atoms): 47 to 106 s each on 16 vCPUs (AMD EPYC).", "rev-vdW-DF2 force constants of an adsorbate by finite differences in the DFT code, 5 runs (139 atoms): 1,246 to 1,478 s each on 16 vCPUs (AMD EPYC)."]}